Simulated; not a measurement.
{"formula": "Am2Se2S", "space_group": "Cmcm", "property": "plasma frequency and Fermi velocity", "method": {"name": "r²SCAN+rVV10", "program": "The DFT code and BoltzTraP2 26.3.1", "known_error": "In our tests on 28 metals, its plasma frequencies missed the measured ones by 13% in the median and were mostly too high, most of all in the magnets Fe and FeSn, at 1.7 and 2.6 times the measured."}, "notes": ["BoltzTraP2 interpolated the bands from 396 irreducible k-points. The sums over the Fermi surface are at 300 K, without spin–orbit coupling. The plasma frequency is Drude's, unscreened. All electrons are taken to have one mean free path λ, which isn't calculated. Correlations that make electrons heavier are left out.", "In reality an actinide's 5f bands are much changed by spin–orbit coupling and by correlation, which are left out, so these figures are only a rough guide wherever those bands reach the Fermi level.", "These are the figures of the magnetic order that is given, and can change much with that order.", "The remaining notes are on the crystal's structure and ground state.", "Nearly all the compounds of Am from which the hull is built are copies of like elements' compounds, so a missing competing phase is likelier than usual.", "A partly filled 5f shell has several states in r²SCAN, and a calculation can end in one that is up to 0.1 eV per atom above the lowest, with another gap and another ranking of the magnetic orders. In our tests against measurement, r²SCAN bound trivalent americium too weakly, by about 0.8 eV for each Am atom, and tetravalent by 0.4. So it can make americium divalent where it really isn't.", "The ground state's moments on americium are the spins alone, without the orbital moments that spin–orbit coupling brings. In trivalent americium, the usual kind, the orbital moment cancels the spin, so americium may really have no moment.", "r²SCAN puts the filled 5f levels of americium too high and the empty ones too low, which can close a gap, and then makes its magnetic order unreliable.", "r²SCAN+rVV10 can give a metal moments that are too large, or that the real one lacks, and can choose the wrong order."], "caution": "The crystal's structure or ground state is in some doubt; see the notes after the results.", "structure": {"cell": {"a": 4.068, "b": 13.208, "c": 9.539}, "sites": [["Am", "4a", 0, 0, 0], ["Am", "4c", 0, 0.2631, 0.25], ["Se", "8f", 0, 0.3534, 0.5676], ["S", "4c", 0, 0.9053, 0.25]], "relaxed_in": "r²SCAN+rVV10", "starting_structure": "a guess, made by putting other elements into another crystal's structure, with its cell estimated from like compounds, by learned potentials and a fit to DFT's volumes"}, "values": {"plasma_frequency_eV": 1.42, "rms_fermi_velocity_1e5_m_per_s": 1.5, "resistivity_times_mean_free_path_1e-16_ohm_m2": 43.7, "lowest_plasma_frequency_eV": 1.17, "highest_plasma_frequency_eV": 1.69, "resistivity_times_mean_free_path_along_best_axis_1e-16_ohm_m2": 33.8, "resistivity_times_mean_free_path_along_worst_axis_1e-16_ohm_m2": 55.0, "spin_polarisation_of_current_percent": 100}, "ground_state": {"method": "r²SCAN+rVV10", "program": "dft", "energy_above_hull_meV_per_atom": 64, "magnetic_order": "ferromagnetic"}, "notes_on_the_results": {"notes": ["The plasma frequency is 1.69 eV along a, 1.34 along b and 1.17 along c, with a root mean square of 1.42.", "The resistivity times λ is 33.8 × 10⁻¹⁶ Ω m² along a, 48.0 along c and 55.0 along b, with a harmonic mean of 43.7.", "The mean plasma frequency is 1.42 eV for the majority spin and 0.00 eV for the minority spin, which add in squares. In these sums the two spins have 0.88 and 0.00 states per eV and atom. With one relaxation time, the current's spin polarisation is 100%, in favour of the majority spin.", "The remaining notes are on the crystal's structure and ground state.", "Spin–orbit coupling takes the ground state's density of states at the Fermi level from 0.86 to 1.21 per eV per atom. So large a change may come from a sharp peak, and is then unreliable."]}, "run_times": {"this_property": ["r²SCAN+rVV10 single point with band energies, 5 runs (10 atoms, 400 k-points, spin-polarised): from 92 s (bands at 66 k-points) to 3.1 min (bands at 396 k-points) on 16 vCPUs (Intel Xeon), summing to 13 min.", "BoltzTraP2, band interpolation and Boltzmann transport, 3 runs (10 atoms, 17 bands): from 3 s (66 irreducible k-points) to 4 s (396 irreducible k-points) on 4 vCPUs (Intel Xeon), summing to 11 s.", "Together these used 3.4 vCPU-hours."]}}